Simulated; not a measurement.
{"formula": "La2CoGe3", "space_group": "P6/mmm", "property": "orbital make-up of the electronic states", "method": {"name": "r²SCAN, with Löwdin's projections of the states", "program": "our DFT code", "known_error": "In our tests on 61 crystals, our DFT code and VASP agreed within 0.05 eV on a centre and 1 point on a share nine times in ten, but another choice of orbitals often changes a share by 10 to 60% of itself, and typically moves a centre by 0.1 eV, or by 0.3 for an early metal's d and 0.7 for a metal's p."}, "notes": ["Our DFT code projects the states on free atoms' orbitals, made orthogonal by Löwdin's method, and our own script averages over energy, so counts and shares are approximate.", "A shell's centre is the mean energy of the middle 80% of its filled states, over all its element's atoms, and its marks are the means around their 10% and 90% points. Its count includes its share of the bonds, so a formally empty shell has one too.", "Energies are from the Fermi level, and states are counted down to −12 eV, or −17 for La 5d, Ge 4s and Ge 4p. A shell may have gaps between its marks, so its centre is a mean and needn't be a level. Weight in a distant band can pull a mark far out, and the centre too.", "Densities of states are of both spins, and are converged to about 5%, except beside narrow peaks and in dips. Those at the Fermi level are averaged over about 0.1 eV, so beside a steep edge they take in its tail.", "The rest of the states lies in shells that aren't named, such as most elements' outer s, or in no orbital, as between the atoms. Most metals' empty p shells aren't projected on, so their neighbours' counts and shares take in part of that weight.", "The d shell of La is wide enough to take in part of the neighbours' states, so its weight in the filled states and at the Fermi level can be too high.", "The f shell of La is empty in the free atom, so its count is mixed in from other states, and its weight in the filled states and at the Fermi level depends much on the projection.", "The remaining notes are on the crystal's structure and ground state.", "r²SCAN puts the magnetic metals Cr, Fe and Co too low in energy beside many of their compounds, so one that has been made can seem unstable, most of all where that element is among its competing phases.", "r²SCAN can give a metal moments that are too large, or that the real one lacks, and can choose the wrong order."], "caution": "The crystal's structure or ground state is in some doubt; see the notes after the results.", "values": {"filled_shells": {"La 5d": {"electrons_per_atom": 2.1, "centre_eV": -2.35, "lower_mark_eV": -7.8, "upper_mark_eV": -0.4}, "La 4f": {"electrons_per_atom": 0.2, "centre_eV": -1.62, "lower_mark_eV": -5.1, "upper_mark_eV": -0.3}, "Co 3d": {"electrons_per_atom": 7.9, "centre_eV": -1.85, "lower_mark_eV": -3.2, "upper_mark_eV": -0.5}, "Ge 4s": {"electrons_per_atom": 1.3, "centre_eV": -8.85, "lower_mark_eV": -10.7, "upper_mark_eV": -4.9}, "Ge 4p": {"electrons_per_atom": 2.9, "centre_eV": -2.89, "lower_mark_eV": -6.6, "upper_mark_eV": -1.0}}, "states_at_the_fermi_level_per_eV_per_atom": 0.47, "mean_states_per_eV_per_atom_in_ranges_from_the_fermi_level": {"−1.5 to 0 eV": 0.76, "−0.3 to 0 eV": 0.42, "0 to 0.3 eV": 0.56, "0 to 1.5 eV": 0.62}, "shares_at_the_fermi_level_percent": {"La 5d": 42, "Co 3d": 35, "Ge 4p": 12, "La 4f": 4, "Ge 4s": 1, "the rest": 6}, "states_at_the_fermi_level_per_eV_per_atom_of_its_element": {"La 5d": 0.58, "La 4f": 0.056, "Co 3d": 0.97, "Ge 4s": 0.008, "Ge 4p": 0.11}}, "structure": {"cell": {"a": 8.403, "c": 4.388}, "sites": [["La", "1a", 0, 0, 0], ["La", "3f", 0.5, 0, 0], ["Co", "2d", "1/3", "2/3", 0.5], ["Ge", "6m", 0.1733, 0.3466, 0.5]], "relaxed_in": "r²SCAN", "starting_structure": "a calculated one, made by putting other elements into a structure from the Materials Project or the Crystallography Open Database and relaxing it with the learned potential PET-OMat"}, "ground_state": {"method": "r²SCAN", "program": "our DFT code", "energy_above_hull_meV_per_atom": 8, "magnetic_order": "antiferromagnetic"}, "notes_on_the_results": {"notes": ["Within 1.5 eV of the Fermi level the density of states, per eV and atom and averaged over about 0.1 eV, is highest (1.14) at −1.40 eV. Within 1.5 eV of the Fermi level it is lowest (0.38) at −0.15 eV.", "The remaining notes are on the crystal's structure and ground state.", "In its magnetic order, a distortion shifts atoms by up to 0.05 Å, which is averaged out in the structure that is given."]}, "run_times": {"this_property": ["Our DFT code, r²SCAN single point with density of states (24 atoms, 5×5×5 k-mesh, 9×9×9 k-mesh for the density of states, spin-polarised): 3.7 min on 16 vCPUs (Intel Xeon)."]}}